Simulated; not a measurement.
{"formula": "CuGa2O4", "space_group": "I4_1/amd", "property": "electric field gradients and quadrupole couplings", "method": {"name": "r²SCAN+U (U = 3 eV on Cu)", "program": "dft", "known_error": "In our tests on 74 crystals, none a known magnet or with a U, 83 quadrupole couplings lay typically 10% from the measured ones, but small ones can be far off, and in four salts with nearly degenerate d orbitals Fe's Mössbauer splittings were mostly 1.6 to 3 times too large."}, "notes": ["The gradients are for atoms at rest. Vzz is the tensor's principal value of largest size. A coupling is the size of eQVzz/h, for the isotope's tabulated quadrupole moment Q (Stone, IAEA, INDC(NDS)-0833, 2021).", "The gradients are those of the magnetic state, whose order, uneven filling of the orbitals or slight distortion can give a site a gradient or an asymmetry that the structure's symmetry forbids. Where it makes a site's atoms differ, the largest is given. An NQR line leaves out the hyperfine field of that order, which would split it.", "The remaining notes are on the crystal's structure and ground state.", "In our tests on ten oxides and oxychlorides of divalent Cu, the gap in r²SCAN with a U missed measured ones by 0.4 eV on average, and was from 1.0 too narrow to 0.4 too wide.", "r²SCAN+U can choose the wrong magnetic order, or give one to a crystal that really has none.", "With a U, an order of the d orbitals can distort a crystal far more than it really does."], "caution": "The crystal's structure or ground state is in some doubt; see the notes after the results.", "values": {"sites": {"Cu": {"Vzz_1e21_V_per_m2": -25.5, "asymmetry": 0.0, "Vzz_axis": "along c", "isotope": "63Cu", "quadrupole_coupling_size_MHz": 136, "highest_NQR_line_MHz": 67.8}, "Ga": {"Vzz_1e21_V_per_m2": 2.32, "asymmetry": 0.71, "isotope": "69Ga", "quadrupole_coupling_size_MHz": 9.58, "highest_NQR_line_MHz": 5.17}, "O": {"Vzz_1e21_V_per_m2": 2.28, "asymmetry": 0.71, "isotope": "17O", "quadrupole_coupling_size_MHz": 1.41, "highest_NQR_line_MHz": 0.392}}}, "structure": {"origin_choice": 2, "cell": {"a": 6.036, "c": 7.85}, "sites": [["Cu", "4a", 0, 0.75, 0.125], ["Ga", "8d", 0, 0, 0.5], ["O", "16h", 0, 0.0335, 0.2494]], "relaxed_in": "r²SCAN+U (U = 3 eV on Cu)", "starting_structure": "a calculated one from the Alexandria database"}, "ground_state": {"method": "r²SCAN+U", "program": "dft", "energy_above_hull_meV_per_atom": 51, "magnetic_order": "antiferromagnetic"}, "notes_on_the_results": {"notes": ["By Löwdin's projections, Cu's d orbitals hold 9.22 electrons, and dxy + dx²−y² − (dxz + dyz)/2 − dz² is −0.74, with z along the axis of Vzz. These counts move charge from anions to cations, so they compare only between sites with like neighbours, and to about 0.03 electron. A positive imbalance makes Vzz more positive, but uneven p orbitals, which aren't counted, often outweigh it.", "The remaining notes are on the crystal's structure and ground state.", "The crystal's relaxation began in space group Fd-3m with 14 atoms in the primitive cell, and didn't keep that symmetry.", "Another structure of this formula, one from the Materials Project in space group Imma, lies 35 meV per atom below the crystal.", "The electrons with a U may settle in several states, and this is the lowest that a search found in this cell."]}, "run_times": {"this_property": ["r²SCAN+U single point with electric field gradients (28 atoms, 144 k-points, spin-polarised): 38 s on 16 vCPUs (AMD EPYC).", "r²SCAN+U single point (28 atoms, 144 k-points, spin-polarised): 58 s on 16 vCPUs (AMD EPYC).", "Together these used 26 vCPU-minutes."]}}